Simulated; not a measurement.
{"formula": "Co2Ge", "space_group": "Pnma", "property": "magnetic ground state among collinear orders", "method": {"name": "r²SCAN", "program": "dft", "known_error": "On metals of V to Ni other than oxides and halides in our tests, it told rightly whether a magnet has a net moment or is an antiferromagnet in 82 of 96, made strong magnets' net moments 14% too large on average, and gave moments to 13 of 22 that have no magnetic order."}, "notes": ["The moments are spins alone, and a site's is that within a sphere whose radius is about 0.4 of its atom's shortest bond.", "A label such as Co1 counts that element's sites, in the structure's order.", "Moments that are too large can reverse the polarisation's sign, as they do in iron.", "r²SCAN puts the magnetic metals Cr, Fe and Co too low in energy beside many of their compounds, so one that has been made can seem unstable, most of all where that element is among its competing phases.", "In our tests r²SCAN made most magnetic metals' net moments too large, a few by over half. A weak moment can be several times too large, and even a large one may not be real."], "caution": "Some of these results are doubtful; see the notes after them.", "structure": {"cell": {"a": 4.988, "b": 3.819, "c": 7.144}, "sites": [["Co", "4c", 0.0365, 0.25, 0.2236], ["Co", "4c", 0.1743, 0.25, 0.5624], ["Ge", "4c", 0.2033, 0.25, 0.8954]], "relaxed_in": "r²SCAN", "starting_structure": "a calculated one from the Materials Project"}, "values": {"magnetic_order": "ferromagnetic", "kind_of_order_is_decided_in_this_method": true, "net_moment_μB_per_formula_unit": 1.7, "magnetisation_T": 0.58, "site_moments_μB": {"Co1": 1.2, "Co2": 0.73, "Ge": -0.04}, "spin_polarisation_at_fermi_level_percent": -45, "list_of_orders": [{"order": "parallel spins", "energy_meV_per_magnetic_atom": 0}, {"order": "spins opposed in none of the Co1–Co2 pairs at 2.52 Å, none of the Co1–Co1 pairs at 2.52 Å, half of the Co1–Co2 pairs at 2.66 Å and all of the Co2–Co2 pairs at 3.66 Å", "energy_meV_per_magnetic_atom": 8.7}, {"order": "spins opposed in none of the Co1–Co2 pairs at 2.52 Å, none of the Co1–Co1 pairs at 2.52 Å, half of the Co1–Co2 pairs at 2.66 Å and none of the Co2–Co2 pairs at 3.66 Å", "energy_meV_per_magnetic_atom": 10.6}, {"order": "spins opposed in all of the Co1–Co2 pairs at 2.52 Å, all of the Co1–Co1 pairs at 2.52 Å, half of the Co1–Co2 pairs at 2.66 Å and none of the Co2–Co2 pairs at 3.66 Å (0.4 to 0.9 μB on Co)", "energy_meV_per_magnetic_atom": 83}]}, "ground_state": {"method": "r²SCAN", "program": "dft", "energy_above_hull_meV_per_atom": 81}, "notes_on_the_results": {"notes": ["By their coarse meshes of k-points, the list's energies can be several meV off.", "The polarisation is averaged over about 0.1 eV, and is negative since it favours the minority spin.", "This is the lowest state found from 17 collinear starts. The list's distances and energies, per Co, are from rougher runs with fewer k-points, on the structure relaxed from parallel spins. With the two compared states relaxed and with the full k-points, the best other state lies 4.9 meV per Co higher. The list leaves out further states, from +37 up."]}}